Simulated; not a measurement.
{"fragment": "ring-C5", "formula": "C5", "abbreviations": {"ring-C5": "a ring of bare carbon atoms, C5"}, "face": "Mo(110)", "about": "Part of a survey of atoms and small clusters of C, B, Si and P, some with N or O, which a precursor or co-reactant might leave in the thermal atomic layer deposition of Mo on itself. The slab was cut from the crystal at rev-vdW-DF2's lattice (a = 3.149 Å), and is 6.7 Å thick, with its lowest 50% of atoms held. In rev-vdW-DF2's tests of this slab with Cl, CO and an adatom, a finer k-mesh than the energies' moved an energy of adsorption by up to 0.03 eV (1.5%), a wider cell (where the site was the same) by 0.02 eV (0.8%), and more held layers by 0.02 eV (0.9%), where the percentages are of those energies' mean size. ", "method": "Plane-wave PAW DFT. rev-vdW-DF2 made the structures and vibrations, from starts that learned potentials proposed, and r²SCAN+rVV10, optB88-vdW and RPBE are single points on those structures. optB88-vdW is close kin to rev-vdW-DF2, so their agreement shows little, and RPBE has no dispersion, so it binds large fragments too weakly. A star marks what is adsorbed. Each fragment is alone in its cell on a clean face, where a film that grows is crowded and rough. Energies are electronic, with no zero-point energy unless they say so. The slab is Mo64, with its lowest 32 atoms held, in a cell of 1.12 nm² by 22.5 Å, with a dipole correction. Its k-mesh is 2×2 shifted for structures and 3×3 for energies, which are extrapolated from a Gaussian smearing of 0.2 eV. Each energy had a search for lower electronic states. rev-vdW-DF2's also tested for a magnet, and the other methods have spin only where it found one. Free molecules and solids were relaxed in rev-vdW-DF2 too, in cells and meshes of their own, and each method has one cutoff for them and the slab. Atoms count as bonded within 1.22 times the sum of their covalent radii plus 0.1 Å, and hollows of different stacking aren't told apart. Wavenumbers are with the slab held still, so by the reduced mass the stretch of a bond to one of its atoms is too low, by up to about half where that atom is much the lighter.", "search": "The learned potential PET-MAD relaxed 112 starts, which were made by docking it at random sites. It then tried 96 changes to the lowest. Another learned potential relaxed 144 more starts. DFT relaxed 2 of the proposed structures.", "known_errors": ["Against 9 binding energies of H, O and small molecules on Ru, Rh and Ir, derived from measurements, the mean absolute error was 0.33 eV (29% of the mean size) in rev-vdW-DF2, 0.49 (43%) in r²SCAN+rVV10, 0.33 (29%) in optB88-vdW and 0.29 (25%) in RPBE. In rev-vdW-DF2, all of them were too strong. RPBE's error is mostly that of NH₃ and two alkanes, which it binds too weakly or not at all. In rev-vdW-DF2, 7 differences between them of over 0.2 eV (0.61 on average) were 25% off, and 100% had the right sign. So rev-vdW-DF2 missed our pass mark (0.2 eV and 25%, with differences under 50% off and 85% right in sign). Trends between faces are barely tested. No measured case had a halogen, a precursor or a large ligand, or was on Mo or a compound.", "No measured case had B, Si, P, a bare cluster or a C–C scission, and the error in an energy of formation grows with each atom.", "A random 75 early fragments were searched again, about three times as hard and from another seed. In rev-vdW-DF2 that found a state over 0.1 eV lower (3% of a mean formation energy) in 6 of them, by at most 0.8 eV. The larger ones among them had had about 50 to 65 starts on PET-MAD, where later ones have 112."], "first_starts_that_became_something_else_on_PET-MAD": {"CCCCC*": 5, "[C]1[C][C]2[C][C]12*": 3, "CC(C)CC*": 1}, "formation_energy_eV": {"reaction": "5 CH4(g) → ring-C5* + 10 H2(g)", "rev-vdW-DF2": 6.97, "r²SCAN+rVV10": 7.72, "optB88-vdW": 7.19, "RPBE": 8.53, "range": "1.56 eV, 21% of their mean size (0.75 eV without RPBE)", "signs": "agree"}, "formation_energy_per_atom_eV": {"rev-vdW-DF2": 1.39, "r²SCAN+rVV10": 1.54, "optB88-vdW": 1.44, "RPBE": 1.71}, "in_rev-vdW-DF2": {"bonded": "C to 2 Mo (×2); C to 3 Mo (×3)", "bonds_to_the_slab_Å": {"C1–Mo(s)": [2.15, 2.19], "C2–Mo(s)": [2.15, 2.19], "C3–Mo(s)": [2.18, 2.27, 2.36], "C4–Mo(s)": [2.2, 2.24, 2.24], "C5–Mo(s)": [2.18, 2.27, 2.36]}, "own_bonds_Å": {"C1–C2": 1.52, "C2–C3": 1.5, "C3–C4": 1.48, "C1–C5": 1.5, "C4–C5": 1.48}, "bader_charge_e": -2.47, "bader_charges_e": {"C1": -0.42, "C2": -0.42, "C3": -0.54, "C4": -0.56, "C5": -0.54}, "work_function_eV": {"clean": 4.84, "with_it": 5.09}, "d_band_centre_of_the_bonded_atoms_when_clean_eV": -0.21, "largest_move_of_a_slab_atom_Å": 0.25, "wavenumbers_cm-1": "195 254 322 450 497 500 650 658 736 784 850 910 916 936 941", "poses_and_their_eV_above_it_on_the_structures_mesh": [["C to 2 Mo (×2); C to 3 Mo (×3)", 0.0], ["C to 3 Mo (×3); C to 2 Mo (×2)", 0.0]], "structure_Å": "C1 0.00 0.00 1.58; C2 -0.88 -1.24 1.58; C3 -2.30 -0.79 1.48; C4 -2.29 0.69 1.43; C5 -0.90 1.19 1.48; Mo(s) 1.63 -0.17 0.12; Mo(s) -1.13 -0.13 -0.24; Mo(s) -0.17 -2.72 0.12; Mo(s) -3.97 -0.03 0.13; Mo(s) -2.97 -2.57 0.09; Mo(s) -2.18 2.51 0.13; Mo(s) 0.56 2.42 0.09"}, "run_times": ["a search for a fragment's poses with the learned potential PET-MAD (69 atoms): 382 s on 16 vCPUs (Intel Xeon).", "relaxations with a learned potential, and not DFT (69 atoms): 19 s on one shared H100.", "rev-vdW-DF2 relaxation of a slab, 3 runs (64 to 69 atoms): 29 to 68 s each on 16 vCPUs (AMD EPYC, Intel Xeon).", "rev-vdW-DF2 single point on a slab, with a search for lower electronic states, 3 runs (64 to 69 atoms): 19 to 580 s each on 16 vCPUs (AMD EPYC, Intel Xeon).", "r²SCAN+rVV10 single point on a slab, with a search for lower electronic states, 2 runs (64 to 69 atoms): 123 to 143 s each on 16 vCPUs (AMD EPYC).", "optB88-vdW single point on a slab, with a search for lower electronic states, 2 runs (64 to 69 atoms): 37 to 267 s each on 16 vCPUs (AMD EPYC, Intel Xeon).", "RPBE single point on a slab, with a search for lower electronic states, 2 runs (64 to 69 atoms): 32 s each on 16 vCPUs (AMD EPYC).", "rev-vdW-DF2 force constants of an adsorbate by finite differences in the DFT code (69 atoms): 565 s on 16 vCPUs (Intel Xeon)."]}